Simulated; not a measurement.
{"formula": "Mg5Ga", "space_group": "P-6m2", "property": "plasma frequency and Fermi velocity", "method": {"name": "r²SCAN", "program": "The DFT code and BoltzTraP2 26.3.1", "known_error": "In our tests on 28 metals, its plasma frequencies missed the measured ones by 13% in the median and were mostly too high, most of all in the magnets Fe and FeSn, at 1.7 and 2.6 times the measured."}, "notes": ["BoltzTraP2 interpolated the bands from 805 irreducible k-points. The sums over the Fermi surface are at 300 K, without spin–orbit coupling. The plasma frequency is Drude's, unscreened. All electrons are taken to have one mean free path λ, which isn't calculated. Correlations that make electrons heavier are left out."], "structure": {"cell": {"a": 3.187, "c": 14.663}, "sites": [["Mg", "1a", 0, 0, 0], ["Mg", "2g", 0, 0, 0.3496], ["Mg", "2h", "1/3", "2/3", 0.1749], ["Ga", "1d", "1/3", "2/3", 0.5]], "relaxed_in": "r²SCAN", "starting_structure": "a calculated one from the Alexandria database"}, "values": {"plasma_frequency_eV": 6.66, "rms_fermi_velocity_1e5_m_per_s": 10.2, "resistivity_times_mean_free_path_1e-16_ohm_m2": 12.1, "lowest_plasma_frequency_eV": 6.54, "highest_plasma_frequency_eV": 6.91, "resistivity_times_mean_free_path_along_best_axis_1e-16_ohm_m2": 11.1, "resistivity_times_mean_free_path_along_worst_axis_1e-16_ohm_m2": 12.6}, "ground_state": {"method": "r²SCAN", "program": "dft", "energy_above_hull_meV_per_atom": 64, "magnetic_order": "none"}, "notes_on_the_results": {"notes": ["The plasma frequency is 6.54 eV in the ab plane and 6.91 along c, with a root mean square of 6.66. On their own k-mesh, these sums have 0.35 states per eV and atom at the Fermi level.", "The resistivity times λ is 12.6 × 10⁻¹⁶ Ω m² in the ab plane and 11.1 along c, with a harmonic mean of 12.1.", "The remaining notes are on the crystal's structure and ground state.", "Another structure of this formula, one from the Materials Project in space group Cm, lies 13 meV per atom below the crystal."]}, "run_times": {"this_property": ["r²SCAN single point with band energies, 2 runs (6 atoms, 432 k-points): 23 s (bands at 81 k-points) and 24 s (bands at 144 k-points) on 4 vCPUs (Intel Xeon).", "r²SCAN single point with band energies, 5 runs (6 atoms, 432 k-points): from 7 s (bands at 340 k-points) to 36 s (bands at 320 k-points) on 16 vCPUs, summing to 96 s.", "BoltzTraP2, band interpolation and Boltzmann transport, 4 runs (6 atoms, 4 bands): from 9 s (144 irreducible k-points) to 21 s (805 irreducible k-points) on 4 vCPUs (AMD EPYC), summing to 52 s.", "Together these used 32 vCPU-minutes."]}}